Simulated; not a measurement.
{"layers_of": "cod", "formula": "C8H12", "series": "Only the coverage changes.", "abbreviations": {"cod": "1,5-cyclooctadiene, C8H12"}, "face": "Ir(100)", "about": "Part of a network of reactions for the thermal atomic layer deposition of Ir on itself. The slab was cut from the crystal at rev-vdW-DF2's lattice (a = 3.859 Å), and is 7.7 Å thick, with its lowest 60% of atoms held. In rev-vdW-DF2 its surface energy is 22% above that of the lowest face that was tried, (111). In rev-vdW-DF2's tests of this slab with Cl, CO and an adatom, a finer k-mesh than the energies' moved an energy of adsorption by up to 0.009 eV (0.5%), a wider cell (where the site was the same) by 0.02 eV (0.9%), and more held layers by 0.06 eV (3.3%), where the percentages are of those energies' mean size. This face is as it was cut. A real clean Ir(100) takes on a denser, nearly hexagonal top layer, which many adsorbates undo, and which wasn't calculated.", "method": "Plane-wave PAW DFT in our DFT code. rev-vdW-DF2 made the structures and vibrations, from starts that learned potentials proposed, and r²SCAN+rVV10, optB88-vdW and RPBE are single points on those structures. optB88-vdW is close kin to rev-vdW-DF2, so their agreement shows little. RPBE has no dispersion, so it binds large fragments too weakly, to the slab and to each other. A star marks what is adsorbed. Energies are electronic, with no zero-point energy unless they say so. PET-MAD ran with D3 dispersion. The slab is Ir125, with its lowest 75 atoms held, in a cell of 1.86 nm² by 27.5 Å, with a dipole correction. Its k-mesh is 2×2 shifted for structures and 3×3 shifted for energies, which are extrapolated from a Gaussian smearing of 0.2 eV. Each energy had a search for lower electronic states. rev-vdW-DF2's also tested for a magnet, and the other methods have spin only where it found one. Each layer is the lowest that was found with every copy whole and touching the slab, and with no atom of the slab over about 1.8 Å from its site. It has to repeat with the cell, so an order that doesn't fit is missed. Copies may not come within bonding distance, of about 1.25 single bonds, except by metal, Si or B atoms, or as bare P. Nothing here tests a layer against breaking up, or against a compound of the film. The cell holds only a few copies, and some counts can't pack evenly in it. So where the binding jumps, and by how much, depends on the cell as well as on the ligand. ", "known_errors": ["Against 9 binding energies of H, O and small molecules on Ru, Rh and Ir, derived from measurements, the mean absolute error was 0.33 eV (29% of the mean size) in rev-vdW-DF2, 0.49 (43%) in r²SCAN+rVV10, 0.33 (29%) in optB88-vdW and 0.29 (25%) in RPBE. In rev-vdW-DF2, all of them were too strong. RPBE's error is mostly that of NH₃ and two alkanes, which it binds too weakly or not at all. In rev-vdW-DF2, 7 differences between them of over 0.2 eV (0.61 on average) were 25% off, and 100% had the right sign. So rev-vdW-DF2 missed our pass mark (0.2 eV and 25%, with differences under 50% off and 85% right in sign). Trends between faces are barely tested. No measured case had a halogen, a precursor or a large ligand, or was on Mo or a compound.", "Against the 7 densest layers seen in vacuum on Ru and Rh, the mean absolute error was 0.10 of a layer (17% of the mean size) in rev-vdW-DF2, 0.14 (23%) in r²SCAN+rVV10, 0.10 (17%) in optB88-vdW and 0.08 (14%) in RPBE. Ours end where one more molecule binds by under 30 kT, partly at assumed temperatures, and Cl's and Br's were 56% and 31% too dense in rev-vdW-DF2, though slow sticking may limit the measured ones. Against 2 measured falls of binding with coverage on Ru, the mean absolute error was 0.18 eV (41% of the mean size) in rev-vdW-DF2, 0.15 (34%) in r²SCAN+rVV10, 0.18 (40%) in optB88-vdW and 0.07 (16%) in RPBE. So rev-vdW-DF2 met our pass mark (20% in the layers, and 0.2 eV and 50% in the falls). No measured case was of a large ligand, or on Mo or a compound.", "For 42 random fragments and faces, a search twice as long from another seed differed by 0.010 eV a copy on average over 216 counts (4% of their mean change with coverage), and 0.24 at worst, where no atom of the slab had moved by over 0.8 Å. Where one had, it was 0.037 eV a copy on average over 69 counts (11% of their mean change with coverage), and 0.23 at worst.", "In 54 random cases with no spin in the narrower cells, VASP's r²SCAN+rVV10 gave the changes in a copy's mean energy with coverage within 0.011 eV of this program's on average (2.4% of their mean size), and 0.05 eV at worst."], "search": "At each count the learned potential PET-MAD began 48 to 112 relaxations, of ordered and random arrangements and of changes to the lowest. Another learned potential also ranked the lowest, with short anneals. DFT relaxed up to 4 of each count, and a lower one may exist.", "reaction": "cod(g) → cod*", "how_to_read": "A further copy's energy is the mean for those added since the row before. Structures have z from the clean slab's highest atom, and leave out H. Distances between copies leave out H.", "clean_face_in_rev-vdW-DF2": {"sides_Å": [[13.64, 0.0], [0.0, 13.64]], "repeats_of_its_smallest_cell": 25, "work_function_eV": 5.81, "highest_atoms_Å": "Ir 1.36 1.36 -1.82; Ir 1.36 4.09 -1.82; Ir 1.36 6.82 -1.82; Ir 1.36 9.55 -1.82; Ir 1.36 12.28 -1.82; Ir 4.09 1.36 -1.82; Ir 4.09 4.09 -1.82; Ir 4.09 6.82 -1.82; Ir 4.09 9.55 -1.82; Ir 4.09 12.28 -1.82; Ir 6.82 1.36 -1.82; Ir 6.82 4.09 -1.82; Ir 6.82 6.82 -1.82; Ir 6.82 9.55 -1.82; Ir 6.82 12.28 -1.82; Ir 9.55 1.36 -1.82; Ir 9.55 4.09 -1.82; Ir 9.55 6.82 -1.82; Ir 9.55 9.55 -1.82; Ir 9.55 12.28 -1.82; Ir 12.28 1.36 -1.82; Ir 12.28 4.09 -1.82; Ir 12.28 6.82 -1.82; Ir 12.28 9.55 -1.82; Ir 12.28 12.28 -1.82; Ir 0.00 0.00 0.00; Ir 0.00 2.73 0.00; Ir 0.00 5.46 0.00; Ir 0.00 8.19 0.00; Ir 0.00 10.91 0.00; Ir 2.73 0.00 0.00; Ir 2.73 2.73 0.00; Ir 2.73 5.46 0.00; Ir 2.73 8.19 0.00; Ir 2.73 10.91 0.00; Ir 5.46 0.00 0.00; Ir 5.46 2.73 0.00; Ir 5.46 5.46 0.00; Ir 5.46 8.19 0.00; Ir 5.46 10.91 0.00; Ir 8.19 0.00 0.00; Ir 8.19 2.73 0.00; Ir 8.19 5.46 0.00; Ir 8.19 8.19 0.00; Ir 8.19 10.91 0.00; Ir 10.91 0.00 0.00; Ir 10.91 2.73 0.00; Ir 10.91 5.46 0.00; Ir 10.91 8.19 0.00; Ir 10.91 10.91 0.00"}, "layers": [{"copies": 1, "per_nm²": 0.5, "each_further_copy_eV": {"rev-vdW-DF2": -2.88, "r²SCAN+rVV10": -3.34, "optB88-vdW": -2.76, "RPBE": -0.87, "range": "2.47 eV, 100% of their mean size (0.58 eV without RPBE)", "signs": "agree"}, "in_rev-vdW-DF2": {"copies_by_their_bonds": {"C to 1 Ir (×4)": 1}, "bonds_to_the_slab_Å": {"C–Ir": "2.14 to 2.17"}, "mean_bader_charge_e": -0.09, "work_function_eV": 5.07, "largest_move_of_a_slab_atom_Å": 0.07, "structure_Å": "C 6.12 5.24 2.13; C 7.62 5.23 2.09; C 8.48 6.07 3.02; C 8.24 7.58 3.19; C 7.52 8.41 2.13; C 6.02 8.42 2.09; C 5.17 7.58 3.02; C 5.40 6.07 3.19"}}, {"copies": 2, "per_nm²": 1.1, "each_further_copy_eV": {"rev-vdW-DF2": -2.79, "r²SCAN+rVV10": -3.25, "optB88-vdW": -2.68, "RPBE": -0.72, "range": "2.53 eV, 107% of their mean size (0.57 eV without RPBE)", "signs": "agree"}, "mean_of_all_copies_eV": {"rev-vdW-DF2": -2.83, "r²SCAN+rVV10": -3.3, "optB88-vdW": -2.72, "RPBE": -0.8}, "in_rev-vdW-DF2": {"copies_by_their_bonds": {"C to 1 Ir (×4)": 2}, "bonds_to_the_slab_Å": {"C–Ir": "2.14 to 2.17"}, "to_the_nearest_other_copy_Å": "4.42", "mean_bader_charge_e": -0.16, "work_function_eV": 4.56, "largest_move_of_a_slab_atom_Å": 0.07, "structure_Å": "C 12.98 2.94 2.13; C 11.48 2.96 2.09; C 10.62 2.12 3.02; C 10.87 0.61 3.19; C 11.58 -0.22 2.13; C 13.08 -0.23 2.09; C 13.93 0.60 3.02; C 13.70 2.12 3.19; C 6.12 5.24 2.13; C 7.62 5.23 2.09; C 8.48 6.07 3.02; C 8.23 7.58 3.19; C 7.52 8.40 2.13; C 6.02 8.42 2.09; C 5.17 7.58 3.02; C 5.41 6.07 3.19"}}, {"copies": 3, "per_nm²": 1.6, "each_further_copy_eV": {"rev-vdW-DF2": -2.33, "r²SCAN+rVV10": -2.8, "optB88-vdW": -2.25, "RPBE": 0.15, "range": "2.95 eV, 157% of their mean size (0.55 eV without RPBE)", "signs": "differ, but only by RPBE's"}, "mean_of_all_copies_eV": {"rev-vdW-DF2": -2.67, "r²SCAN+rVV10": -3.13, "optB88-vdW": -2.56, "RPBE": -0.48}, "in_rev-vdW-DF2": {"copies_by_their_bonds": {"C to 1 Ir (×4)": 3}, "bonds_to_the_slab_Å": {"C–Ir": "2.12 to 2.22"}, "to_the_nearest_other_copy_Å": "3.39 to 3.42", "mean_bader_charge_e": -0.23, "work_function_eV": 4.22, "largest_move_of_a_slab_atom_Å": 0.12, "structure_Å": "C 0.61 2.69 2.13; C 2.11 2.63 2.12; C 2.96 3.48 3.05; C 2.54 4.93 3.31; C 1.97 5.77 2.16; C 0.47 5.83 2.06; C -0.41 5.01 2.99; C -0.16 3.50 3.16; C 13.81 12.82 2.18; C 13.84 11.33 2.09; C 12.97 10.45 2.97; C 11.46 10.72 3.15; C 10.64 11.49 2.11; C 10.65 12.99 2.10; C 11.50 13.81 3.05; C 12.95 13.40 3.31; C 8.56 7.57 2.10; C 8.59 6.07 2.06; C 7.80 5.22 3.04; C 6.30 5.47 3.22; C 5.47 6.17 2.14; C 5.40 7.66 2.11; C 6.25 8.55 3.01; C 7.75 8.28 3.19"}}, {"copies": 4, "per_nm²": 2.1, "each_further_copy_eV": {"rev-vdW-DF2": -1.77, "r²SCAN+rVV10": -2.1, "optB88-vdW": -1.83, "RPBE": 0.06, "range": "2.16 eV, 150% of their mean size (0.33 eV without RPBE)", "signs": "differ, but only by RPBE's"}, "mean_of_all_copies_eV": {"rev-vdW-DF2": -2.44, "r²SCAN+rVV10": -2.87, "optB88-vdW": -2.38, "RPBE": -0.34}, "in_rev-vdW-DF2": {"copies_by_their_bonds": {"C to 1 Ir (×4)": 3, "C to 1 Ir (×2)": 1}, "bonds_to_the_slab_Å": {"C–Ir": "2.12 to 2.25"}, "to_the_nearest_other_copy_Å": "3.39 to 3.85", "mean_bader_charge_e": -0.23, "work_function_eV": 4.08, "largest_move_of_a_slab_atom_Å": 0.18, "structure_Å": "C 8.54 6.04 2.08; C 8.50 7.54 2.13; C 7.67 8.20 3.23; C 6.18 8.52 3.02; C 5.34 7.65 2.10; C 5.41 6.15 2.13; C 6.22 5.45 3.21; C 7.73 5.19 3.04; C 0.64 2.47 2.13; C 2.14 2.50 2.10; C 2.95 3.37 3.04; C 2.52 4.82 3.30; C 1.91 5.66 2.17; C 0.41 5.65 2.09; C -0.44 4.76 2.99; C -0.09 3.28 3.20; C 0.68 10.88 2.14; C 2.18 10.79 2.10; C 2.95 11.80 2.95; C 2.56 11.73 4.46; C 2.60 10.32 4.98; C 1.55 9.48 4.94; C 0.17 9.83 4.46; C -0.03 9.77 2.92; C 10.69 1.10 2.11; C 11.34 -0.17 2.29; C 10.81 -1.25 3.21; C 9.81 -2.30 2.69; C 8.43 -1.97 2.13; C 7.89 -0.56 2.09; C 8.31 0.49 3.12; C 9.40 1.50 2.78"}}, {"copies": 5, "per_nm²": 2.7, "each_further_copy_eV": {"rev-vdW-DF2": -1.2, "r²SCAN+rVV10": -1.27, "optB88-vdW": -1.61, "RPBE": -0.19, "range": "1.42 eV, 133% of their mean size (0.41 eV without RPBE)", "signs": "agree"}, "mean_of_all_copies_eV": {"rev-vdW-DF2": -2.19, "r²SCAN+rVV10": -2.55, "optB88-vdW": -2.23, "RPBE": -0.31}, "in_rev-vdW-DF2": {"copies_by_their_bonds": {"C to 1 Ir (×2)": 4, "C to 1 Ir (×4)": 1}, "bonds_to_the_slab_Å": {"C–Ir": "2.14 to 2.17"}, "to_the_nearest_other_copy_Å": "3.48 to 4.26", "mean_bader_charge_e": -0.16, "work_function_eV": 4.42, "largest_move_of_a_slab_atom_Å": 0.08, "structure_Å": "C 2.76 11.49 2.12; C 2.72 12.99 2.13; C 3.84 13.62 2.96; C 3.81 13.17 4.45; C 2.43 13.25 5.05; C 1.53 12.26 5.01; C 1.78 10.90 4.45; C 1.67 10.77 2.91; C 6.04 8.15 2.12; C 7.53 8.18 2.13; C 8.17 7.07 2.96; C 7.70 7.09 4.44; C 7.77 8.46 5.05; C 6.78 9.36 5.01; C 5.41 9.11 4.44; C 5.30 9.23 2.90; C 13.06 8.22 2.12; C 11.56 8.19 2.13; C 10.93 9.31 2.95; C 11.40 9.30 4.43; C 11.32 7.93 5.05; C 12.30 7.03 5.02; C 13.67 7.26 4.45; C 13.79 7.14 2.91; C 11.13 0.67 2.13; C 11.13 2.17 2.10; C 10.30 3.02 3.04; C 8.78 2.78 3.20; C 7.97 2.07 2.13; C 7.97 0.56 2.10; C 8.80 -0.29 3.04; C 10.32 -0.05 3.20; C 2.70 4.88 2.12; C 2.74 3.38 2.13; C 1.63 2.75 2.96; C 1.66 3.22 4.45; C 3.03 3.14 5.05; C 3.92 4.14 5.02; C 3.67 5.50 4.44; C 3.78 5.62 2.90"}}, {"copies": 6, "per_nm²": 3.2, "each_further_copy_eV": {"rev-vdW-DF2": -0.72, "r²SCAN+rVV10": -0.91, "optB88-vdW": -0.98, "RPBE": 1.45, "range": "2.43 eV, 239% of their mean size (0.26 eV without RPBE)", "signs": "differ, but only by RPBE's"}, "mean_of_all_copies_eV": {"rev-vdW-DF2": -1.95, "r²SCAN+rVV10": -2.28, "optB88-vdW": -2.02, "RPBE": -0.02}, "in_rev-vdW-DF2": {"copies_by_their_bonds": {"C to 1 Ir (×2)": 6}, "bonds_to_the_slab_Å": {"C–Ir": "2.10 to 2.21"}, "to_the_nearest_other_copy_Å": "3.34 to 3.53", "mean_bader_charge_e": -0.15, "work_function_eV": 4.45, "largest_move_of_a_slab_atom_Å": 0.13, "structure_Å": "C 13.61 3.62 2.15; C 13.37 5.10 2.07; C 12.10 5.62 2.71; C 11.92 5.15 4.18; C 13.09 5.60 4.98; C 14.25 4.93 5.07; C 14.50 3.54 4.55; C 14.82 3.36 3.03; C 8.68 8.54 2.09; C 10.17 8.35 2.11; C 11.00 9.39 2.86; C 10.52 9.67 4.30; C 10.35 8.42 5.11; C 9.21 7.72 5.18; C 7.93 8.09 4.50; C 7.84 7.66 3.01; C 8.68 13.66 2.12; C 10.18 13.70 2.15; C 10.75 14.89 2.92; C 10.12 15.07 4.32; C 10.19 13.83 5.17; C 9.28 12.85 5.20; C 7.97 12.81 4.45; C 8.02 12.55 2.92; C 3.01 10.11 2.09; C 2.82 8.63 2.11; C 1.68 8.13 2.97; C 1.76 8.70 4.42; C 3.08 8.38 5.06; C 4.20 9.10 4.94; C 4.31 10.46 4.29; C 4.31 10.57 2.74; C 5.36 3.34 2.12; C 5.52 4.83 2.12; C 4.49 5.60 2.95; C 4.32 5.04 4.38; C 5.62 5.02 5.12; C 6.46 3.97 5.12; C 6.14 2.65 4.49; C 6.35 2.54 2.96; C 0.68 13.56 2.18; C 2.18 13.37 2.16; C 3.09 14.17 3.11; C 2.52 14.28 4.55; C 2.29 13.00 5.29; C 1.14 12.31 5.25; C -0.10 12.72 4.50; C -0.11 12.51 2.96"}}, {"copies": 7, "per_nm²": 3.8, "each_further_copy_eV": {"rev-vdW-DF2": 1.41, "r²SCAN+rVV10": 0.77, "optB88-vdW": 1.54, "RPBE": 5.19, "range": "4.42 eV, 198% of their mean size (0.77 eV without RPBE)", "signs": "agree"}, "mean_of_all_copies_eV": {"rev-vdW-DF2": -1.47, "r²SCAN+rVV10": -1.84, "optB88-vdW": -1.51, "RPBE": 0.72}, "in_rev-vdW-DF2": {"copies_by_their_bonds": {"C to 1 Ir (×2)": 5, "C to 1 Ir; C to 2 Ir; H to 1 Ir": 1, "C to 2 Ir (×2); H to 1 Ir (×2)": 1}, "bonds_to_the_slab_Å": {"C–Ir": "2.13 to 2.47", "H–Ir": "1.84 to 1.93"}, "to_the_nearest_other_copy_Å": "3.11 to 3.20", "mean_bader_charge_e": -0.18, "work_function_eV": 4.17, "largest_move_of_a_slab_atom_Å": 0.17, "structure_Å": "C 13.49 3.57 2.13; C 13.27 5.06 2.10; C 14.07 5.98 3.03; C 14.12 5.53 4.51; C 12.80 5.31 5.17; C 12.19 4.12 5.16; C 12.77 2.91 4.50; C 12.48 2.81 2.98; C -0.06 13.16 2.12; C -0.01 11.67 2.11; C -1.04 10.99 2.99; C -0.99 11.49 4.46; C 0.35 11.38 5.11; C 1.24 12.38 5.08; C 0.96 13.73 4.46; C 1.03 13.86 2.91; C 9.38 13.74 1.93; C 8.45 12.65 2.09; C 7.26 12.70 3.02; C 7.50 13.11 4.50; C 8.79 12.77 5.18; C 9.91 13.48 5.05; C 10.18 14.65 4.15; C 9.35 14.91 2.88; C 2.96 9.52 1.81; C 3.93 10.61 1.89; C 3.86 11.55 3.07; C 4.59 11.09 4.34; C 4.24 9.88 5.16; C 3.45 8.81 5.04; C 2.44 8.36 4.03; C 1.97 9.30 2.93; C 10.21 8.56 2.07; C 8.73 8.31 2.12; C 7.89 9.29 2.92; C 8.43 9.67 4.32; C 8.74 8.54 5.26; C 9.93 7.91 5.30; C 11.10 8.30 4.46; C 11.11 7.77 3.00; C 4.70 2.10 2.08; C 3.34 2.73 2.11; C 3.18 4.11 2.73; C 3.61 4.34 4.20; C 3.22 3.27 5.17; C 3.82 2.08 5.29; C 4.99 1.52 4.55; C 5.59 2.21 3.31; C 7.63 4.80 2.05; C 6.21 5.29 2.10; C 5.79 6.53 2.86; C 6.40 6.76 4.26; C 6.33 5.64 5.26; C 7.16 4.59 5.34; C 8.33 4.20 4.47; C 8.65 4.97 3.17"}}, {"copies": 8, "per_nm²": 4.3, "each_further_copy_eV": {"rev-vdW-DF2": 4.32, "r²SCAN+rVV10": 3.87, "optB88-vdW": 4.32, "RPBE": 8.2, "range": "4.33 eV, 84% of their mean size (0.45 eV without RPBE)", "signs": "agree"}, "mean_of_all_copies_eV": {"rev-vdW-DF2": -0.75, "r²SCAN+rVV10": -1.13, "optB88-vdW": -0.78, "RPBE": 1.66}, "in_rev-vdW-DF2": {"copies_by_their_bonds": {"C to 1 Ir (×2)": 6, "C to 2 Ir (×2); H to 1 Ir (×2)": 1, "C to 1 Ir; C to 2 Ir; H to 1 Ir (×2)": 1}, "bonds_to_the_slab_Å": {"C–Ir": "2.09 to 2.43", "H–Ir": "1.79 to 1.91"}, "to_the_nearest_other_copy_Å": "3.00 to 3.21", "mean_bader_charge_e": -0.18, "work_function_eV": 4.02, "largest_move_of_a_slab_atom_Å": 0.25, "structure_Å": "C 2.51 1.23 1.89; C 1.53 0.15 1.77; C 1.31 -0.93 2.79; C 2.26 -1.08 3.96; C 1.97 -0.24 5.16; C 2.32 1.04 5.34; C 3.00 1.96 4.38; C 3.49 1.44 3.02; C 10.28 8.23 2.15; C 8.79 8.31 2.10; C 8.15 9.41 2.91; C 8.76 9.70 4.30; C 8.57 8.63 5.32; C 9.40 7.57 5.40; C 10.67 7.48 4.60; C 10.66 7.10 3.09; C 8.55 3.77 2.19; C 7.90 2.51 2.36; C 6.59 2.51 3.06; C 6.67 3.04 4.52; C 7.85 2.71 5.39; C 9.02 3.36 5.37; C 9.43 4.44 4.42; C 9.80 3.97 2.98; C 0.58 9.09 2.09; C 2.06 8.99 2.11; C 2.67 8.07 3.14; C 2.52 8.21 4.70; C 2.13 9.49 5.33; C 0.86 9.86 5.34; C -0.24 9.07 4.70; C -0.17 8.46 3.25; C 13.22 4.66 2.09; C 12.95 3.19 2.06; C 13.44 2.34 3.22; C 12.72 2.52 4.60; C 13.54 3.12 5.69; C 13.95 4.40 5.66; C 13.56 5.31 4.54; C 14.22 5.09 3.14; C 5.60 11.20 2.08; C 5.69 12.68 2.13; C 6.94 13.06 2.92; C 6.83 13.18 4.48; C 5.51 13.02 5.17; C 4.87 11.86 5.27; C 5.30 10.61 4.58; C 4.78 10.46 3.11; C 10.26 13.12 1.96; C 10.68 11.70 2.10; C 11.97 11.45 2.85; C 12.18 12.01 4.28; C 11.04 11.93 5.23; C 10.10 12.87 5.25; C 10.02 14.07 4.35; C 10.71 14.13 2.97; C 5.30 6.49 1.92; C 4.14 5.62 1.88; C 3.89 4.62 3.00; C 3.49 5.18 4.40; C 4.50 5.28 5.50; C 5.54 6.13 5.52; C 5.88 7.03 4.36; C 6.25 6.28 3.06"}}, {"copies": 9, "per_nm²": 4.8, "each_further_copy_eV": {"rev-vdW-DF2": 11.82, "r²SCAN+rVV10": 11.54, "optB88-vdW": 11.91, "RPBE": 16.14, "range": "4.60 eV, 36% of their mean size (0.37 eV without RPBE)", "signs": "agree"}, "mean_of_all_copies_eV": {"rev-vdW-DF2": 0.65, "r²SCAN+rVV10": 0.28, "optB88-vdW": 0.63, "RPBE": 3.27}, "in_rev-vdW-DF2": {"copies_by_their_bonds": {"C to 1 Ir (×2)": 6, "C to 2 Ir (×2); H to 1 Ir (×2)": 1, "C to 1 Ir (×2); H to 1 Ir": 1, "C to 1 Ir": 1}, "bonds_to_the_slab_Å": {"C–Ir": "2.08 to 2.40", "H–Ir": "1.82 to 1.96"}, "to_the_nearest_other_copy_Å": "2.74 to 2.93", "mean_bader_charge_e": -0.16, "work_function_eV": 3.79, "moment_of_the_cell_μB": 0.66, "largest_move_of_a_slab_atom_Å": 0.39, "structure_Å": "C 8.52 9.00 2.14; C 8.59 7.58 2.19; C 9.76 7.00 2.93; C 9.96 7.75 4.27; C 8.87 7.66 5.28; C 7.98 8.63 5.39; C 8.02 9.83 4.50; C 7.55 9.69 3.04; C 8.16 2.58 2.45; C 8.87 3.76 2.09; C 10.30 3.78 2.56; C 10.38 3.39 4.06; C 9.62 4.09 5.15; C 8.52 3.56 5.68; C 7.83 2.37 5.08; C 7.24 2.64 3.65; C 0.34 9.42 1.95; C 1.27 10.52 1.83; C 1.67 11.44 2.96; C 1.25 11.38 4.44; C 1.54 10.33 5.46; C 0.90 9.17 5.56; C 0.01 8.52 4.56; C -0.43 9.20 3.24; C 13.94 0.67 2.19; C 13.72 2.13 2.06; C 14.85 2.86 2.73; C 15.03 2.55 4.24; C 13.88 2.70 5.17; C 13.16 1.62 5.49; C 13.55 0.31 4.89; C 13.17 0.10 3.38; C 3.46 8.03 2.08; C 4.84 8.55 1.99; C 4.84 10.01 2.37; C 4.95 10.55 3.81; C 5.04 9.73 5.06; C 4.41 8.61 5.39; C 3.43 7.87 4.57; C 2.84 8.57 3.35; C 10.62 13.00 2.08; C 10.16 11.60 2.09; C 11.00 10.83 3.07; C 11.16 10.98 4.66; C 10.10 11.47 5.60; C 9.69 12.74 5.57; C 10.39 13.70 4.67; C 10.03 13.88 3.16; C 5.42 13.88 2.02; C 4.03 13.36 2.17; C 3.37 13.95 3.40; C 4.18 14.10 4.72; C 4.81 13.02 5.53; C 6.08 12.67 5.32; C 6.94 13.12 4.17; C 6.55 13.10 2.67; C 12.79 4.99 3.22; C 13.47 5.82 2.24; C 14.88 6.07 2.83; C 15.18 5.54 4.26; C 14.84 5.98 5.67; C 13.70 5.87 6.36; C 12.35 5.51 5.82; C 12.13 5.71 4.32; C 5.34 4.34 2.23; C 5.54 5.68 2.65; C 6.48 6.11 3.77; C 6.21 5.62 5.23; C 4.86 5.48 5.85; C 4.03 4.50 5.49; C 4.37 3.48 4.45; C 4.16 3.69 2.91"}}], "denser_layers": "The search stopped once further copies bound over 3.5 eV more weakly than a lone one on PET-MAD. Beyond 6 in the cell further copies are unbound against cod(g) in every method, so those rows are forced packings. A real layer may saturate well before that.", "lower_structures": ["In rev-vdW-DF2, with 4 in the cell, a start in which a copy broke up ended 0.15 eV a cell lower, so that layer is at best metastable.", "In rev-vdW-DF2, with 9 in the cell, a start in which a copy broke up ended 15.30 eV a cell lower, so that layer is at best metastable."], "whether_the_methods_agree_on_further_copies": {"margin_eV": 0.05, "on_each_member's_sign": {"agree": 6, "disagree": 3}, "on_each_pair's_order": {"agree": 33, "disagree": 3}}, "run_times": ["a search for a fragment's layers with the learned potential PET-MAD (305 atoms): 9,193 s on 16 vCPUs (AMD EPYC).", "anneals by molecular dynamics, and relaxations with a learned potential, and not DFT, 9 runs (145 to 305 atoms): 105 to 186 s each on one shared H100.", "relaxations with a learned potential, and not DFT, 9 runs (145 to 305 atoms): 2 to 4 s each on one shared H100.", "rev-vdW-DF2 relaxation of a slab in our DFT code, 34 runs (125 to 305 atoms): 186 to 2,300 s each on 16 vCPUs (AMD EPYC, Intel Xeon).", "a run of our DFT code that needed more memory, 4 runs (125 to 185 atoms): 247 to 432 s each on 16 vCPUs (AMD EPYC, Intel Xeon).", "rev-vdW-DF2 single point on a slab in our DFT code, with a search for lower electronic states, 11 runs (125 to 305 atoms): 482 to 1,493 s each on 32 vCPUs (AMD EPYC, Intel Xeon).", "r²SCAN+rVV10 single point on a slab in our DFT code, with a search for lower electronic states, 4 runs (125 to 185 atoms): 524 to 1,401 s each on 16 vCPUs (AMD EPYC, Intel Xeon).", "optB88-vdW single point on a slab in our DFT code, with a search for lower electronic states, 4 runs (125 to 185 atoms): 178 to 325 s each on 16 vCPUs (AMD EPYC, Intel Xeon).", "RPBE single point on a slab in our DFT code, with a search for lower electronic states, 4 runs (125 to 185 atoms): 165 to 679 s each on 16 vCPUs (AMD EPYC, Intel Xeon).", "rev-vdW-DF2 single point on a slab in our DFT code, with a search for lower electronic states (125 atoms): 92 s on 16 vCPUs (AMD EPYC).", "r²SCAN+rVV10 single point on a slab in our DFT code, with a search for lower electronic states, 6 runs (205 to 305 atoms): 288 to 872 s each on 32 vCPUs (AMD EPYC, Intel Xeon).", "optB88-vdW single point on a slab in our DFT code, with a search for lower electronic states, 6 runs (205 to 305 atoms): 109 to 609 s each on 32 vCPUs (AMD EPYC, Intel Xeon).", "RPBE single point on a slab in our DFT code, with a search for lower electronic states, 6 runs (205 to 305 atoms): 88 to 376 s each on 32 vCPUs (AMD EPYC, Intel Xeon).", "rev-vdW-DF2 relaxation of a slab in our DFT code (305 atoms): 888 s on 32 vCPUs (AMD EPYC)."]}